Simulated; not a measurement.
{"formula": "Rb2CaHg2Se4", "space_group": "C2/m", "property": "spin–orbit splittings at the band edges", "method": {"name": "r²SCAN with spin–orbit coupling", "program": "dft", "known_error": "In our tests on 11 semiconductors with no atom heavier than tellurium, r²SCAN's split-off energies were typically 5% under the measured ones (in Carrier and Wei, arXiv:cond-mat/0403409), while its gaps are usually too narrow, and its spin splittings have had only one test against measurement (Sakano et al., arXiv:1205.3005)."}, "notes": ["The bands, and so the gap, were made self-consistent with spin–orbit coupling, with no atom moved.", "The crystal has an inversion, which with time reversal keeps every level twofold, so no band's spins are split.", "The remaining notes are on the crystal's structure and ground state.", "The gap in r²SCAN+rVV10 is typically 20 to 30% too narrow, by our tests.", "With spin–orbit coupling a gap in r²SCAN+rVV10 is usually too narrow, so it needn't be nearer the real one than the gap without."], "structure": {"cell": {"a": 16.236, "b": 4.316, "c": 8.072, "beta": 108.82}, "sites": [["Rb", "4i", 0.1258, 0, 0.5594], ["Ca", "2a", 0, 0, 0], ["Hg", "4i", 0.3353, 0, 0.0163], ["Se", "4i", 0.2057, 0, 0.1949], ["Se", "4i", 0.489, 0, 0.2434]], "relaxed_in": "r²SCAN+rVV10", "starting_structure": "a calculated one from the Alexandria database"}, "values": {"r²SCAN_gap_without_the_coupling_eV": 1.27, "r²SCAN_gap_with_the_coupling_eV": 1.16, "valence_top_at": "Γ", "conduction_bottom_at": "Γ", "valence_spin_splitting_meV": 0, "valence_spin_splitting_coefficient_α_eV_Å": 0, "conduction_spin_splitting_meV": 0, "conduction_spin_splitting_coefficient_α_eV_Å": 0}, "ground_state": {"method": "r²SCAN+rVV10", "program": "dft", "energy_above_hull_meV_per_atom": 16, "magnetic_order": "none"}, "notes_on_the_results": {"notes": ["Without the coupling, the valence edge at Γ has three levels within 298 meV. With it, the second pair of levels there lies 177 meV lower than the first, and the third 463 meV lower. The closest fit to one threefold level has a split-off energy of 245 meV, with the reverse of the coupling's sign in p orbitals. That doesn't count as a value, since the fit misses one of the levels by 28 meV.", "Without the coupling, the conduction edge isn't a threefold level that lies clear of the other bands, so it gets no split-off energy."]}, "run_times": {"this_property": ["r²SCAN single point, 2 runs (9 atoms): 9 s (36 k-points) and 22 s (160 k-points) on 4 vCPUs (Intel Xeon).", "r²SCAN single point with band energies, 2 runs (9 atoms, 36 k-points): 12 s (bands at 5 k-points) and 29 s (bands at 85 k-points) on 4 vCPUs (Intel Xeon).", "r²SCAN+SOC single point with band energies (9 atoms, 36 k-points, with a search for the band edges over many further k-points): 21 s on 16 vCPUs (Intel Xeon).", "Together these used 10 vCPU-minutes."]}}